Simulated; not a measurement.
{"subject": "InAlP₂ with Zn on 3.12% of the In sites (3.4×10²⁰ cm⁻³)", "series": ["Dopants on 3.12% of the In sites of InAlP₂ (3.4×10²⁰ cm⁻³)", "Zn on In in InAlP₂"], "host": {"name": "InAlP₂", "space_group": "P-4m2", "conventional_vectors_ang": {"a": [0.0, -4.016, 0.0], "b": [4.016, 0.0, 0.0], "c": [0.0, 0.0, 5.694]}, "about": "Its lattice was relaxed beforehand in our DFT code, with r²SCAN. It's an ordered model of an alloy whose real crystals are usually disordered.", "conduction_edge_at": "M", "valence_edge_at": "Γ"}, "cell": {"about": "One neutral dopant in a periodic cell with the undoped lattice, so the dopants form an ordered array, all of them substitutional, with no pairs, clusters or compensating defects. It doesn't show whether so much can be dissolved, or how much of it would be active in a real sample. In particular, one neutral dopant can't form a negative DX centre by taking another's electron.", "formula": "In31Al32P64Zn", "nearest_dopants_apart_ang": 16.1, "vectors_ang": [[16.066, 0.0, 0.0], [0.0, 16.066, 0.0], [8.033, 8.033, 11.388]]}, "structure": {"method": "r²SCAN in VASP 6.6.1 (our patched build), on a k-mesh of 3×3×3, through Γ, with our own optimiser. PBEsol first relaxed 6 starts with no symmetry in a cell of 64 atoms: the dopant on its site, with its neighbours moved out or in, with a bond broken in either of two ways, and shaken. r²SCAN then relaxed the lowest few there, each with the symmetry that it nearly had, and the best once more with no symmetry and a bond stretched. The lowest, and up to three others that might be lower at this concentration, were then relaxed in this cell. A form with less symmetry is taken only if it's lower by about 0.03 eV. In r²SCAN, a dopant whose valence differs from the replaced atom's began with a moment, and unless one is given lost it, or was lower without it. A hybrid's own relaxation, which wasn't run, might trap a carrier that this leaves free.", "site": "In site, beside 4 P", "point_group": "-42m", "keeps_the_site's_symmetry": true, "dopant's_move_ang": 0.0, "bonds_ang": ["P 2.401", "P 2.401", "P 2.401", "P 2.401"], "the_replaced_atom's_bonds_ang": ["P 2.538", "P 2.538", "P 2.538", "P 2.538"], "atoms_near_the_dopant_ang": ["Zn 0.000 0.000 0.000", "P 0.000 1.889 1.481", "P -1.889 0.000 -1.481", "P 0.000 -1.889 1.481", "P 1.889 0.000 -1.481", "In 0.000 3.955 0.024", "In 0.000 -3.955 0.024", "In 3.955 0.000 -0.024", "In -3.955 0.000 -0.024", "Al -1.995 -1.970 -2.814", "Al 1.970 1.995 2.814", "Al -1.995 1.970 -2.814", "Al 1.970 -1.995 2.814", "Al 1.995 -1.970 -2.814", "Al 1.995 1.970 -2.814", "Al -1.970 1.995 2.814", "Al -1.970 -1.995 2.814"]}, "lattice_strain": {"method": "r²SCAN in VASP 6.6.1 (our patched build): the doped cell's stress, less the undoped cell's and corrected for the plane waves' cutoff and the forces left on its atoms, over the host's stiffness. This is the strain that would free the cell, to first order, averaged over the dopant's orientations. It includes the free carriers' own effect. The bands below are at the undoped lattice, and the gap's further change is the undoped host's under this strain, in r²SCAN.", "known_error": "Against measured lattices, for 17 dopants in Si, Ge, diamond, GaAs, GaSb and two oxides, the median error in the strain over the dopants' density was 0.25 Å³, or 9%, with every sign right, which passed our check. In those oxides, Nb's in SrTiO₃ was 1% too large, and Sn's in In₂O₃ 37% too small. It has no layered host.", "mean_linear_strain_percent": -0.126, "by_axis_percent": {"across c": -0.207, "along c": 0.037}, "linear_strain_over_the_dopants'_density_ang3": -3.69, "gap's_further_change_eV": -0.015}, "bands": {"method": "Each method is a self-consistent run in VASP 6.6.1 (our patched build) on the structure above, with a Gaussian smearing of 0.08 eV and no spin–orbit coupling. Our own script unfolds its orbitals by projecting them on the host's Bloch states. A doped cell's band edge is where most of the weight of the host's edge state has gone, so the dopant's own states may lie in the gap beyond it. Where the dopant splits degenerate states, an edge or valley is the mean of those that fold onto one k-point of the cell. Changes are from the same cell with no dopant, and an edge's own shift is against the mean potential at the cores of the host's atoms beyond the dopant's neighbours. A share on an atom is that of the weight within all the atoms' spheres. Carriers count as free where over half of their orbital (or 35%, if that gives a whole number of them) lies on the host's few states nearest the edge, or nearly all on its nearest dozen, and the edge itself holds some. Two filled orbitals that share one such state evenly count as one. The plane waves reach 430 eV, with the PAW files Al_GW, In_d_GW, P_GW and Zn_GW. The undoped host's Fermi surface for that many carriers comes from fine k-meshes of its primitive cell, in the same method, at 0 K, and gives the rigid bands' values. The unfolded band's shift and slope at 4 pairs of k-points then give the values with the dopant, and those with the same carriers in a uniform background in its place. Those points lie away from the array's Bragg planes, on HSE06's surface for the nearest of 0.5, 1, 2 or 3 carriers in the cell. An ordered array also slows an orbital just by mixing in the host's states that it folds nearby, as a random alloy wouldn't. So the slope is divided by that which the same mixture of up to 14 of the nearest would have in the rigid bands. The Fermi level and the edges keep the array's repulsion between those states, except among nearly level ones, whose mean is taken. The optical mass is ne²/ε₀ωp², with ωp unscreened, so a measured plasma edge lies lower by about √ε∞. It has no enhancement by phonons. None of these functionals has the carriers' dynamical screening, which narrows a real doped crystal's gap, and only the hybrid has part of their exchange. The array folds host states near the valence edge onto each other, and the dopant's self-consistent potential mixes them. The scattering potential is the root-mean-square matrix element between those that first become nearly level, about 0.17 eV from the edge and 0.48 Å⁻¹ apart, times the cell's volume. Where a second band is nearly level at the same wavevector, the mean includes the element with it too, which may be zero by symmetry. In the Born approximation the rate of scattering between them goes as its square. It isn't a mobility, and says nothing of scattering between other states. It's left out where the dopant mixes them strongly with further levels.", "known_error": "The masses missed our check against measured plasma energies: for 10 pairs of host and dopant, HSE06's median error was 32%, and the meta-GGAs' 19 to 34%. In HSE06, Mo in In₂O₃ got no mass, and counts as a miss. P in Ge was within 1%, Sn in In₂O₃ about 10% too light, C in GaAs 45% too heavy, and Nb in SrTiO₃ 65% too light. Two labs' masses for Al in ZnO themselves differ by a factor of 1.8. The rise of the absorption edge, or of the Fermi level over the valence edge, missed our check: for 10 donors in oxides and GaN, HSE06's was always above the measured one, by a median of 0.24 eV, or 82%, and the meta-GGAs' by 0.23 to 0.29 eV. It had the right order in 39 of the 41 pairs of one lab's samples that differ by over 0.05 eV. The gap's narrowing by carriers missed our check: for Si in β-Ga₂O₃ and Zn in GaAs, HSE06 gave only about 12% of that inferred from measurements, and the meta-GGAs about 5%. In our tests on F in ZnO and Al in Si, a cutoff of 620 eV with finer grids moved the meta-GGAs' change of gap, Fermi level and mass by at most 1%. For Al in 54 atoms of Si, a finer k-mesh moved HSE06's by 3%, 1% and under 1%. The array's shape matters. For 147 dopants in two shapes of cell, scaled to one concentration, r²SCAN's change of gap differed by a median of 0.012 eV (28% of it), and for one in ten by over 0.04 eV, or more than its own size. Between two shapes of cell, for 120 donors and acceptors in r²SCAN, the dopant's effect on the Fermi level differed by a median of 0.006 eV (2% of its depth), and for one in ten by over 0.04 eV (9%). Its effect on the mass differed by under 4% of the mass for nine in ten.", "r²SCAN, a meta-GGA": {"k_mesh": "3×3×3, through Γ", "spin": "It was run without spin.", "outcome": "Each dopant gives 1 free hole to the host's valence band, or 3.4×10²⁰ cm⁻³.", "undoped_gap_eV": 1.92, "gap_change_eV": -0.013, "conduction_edge": {"shift_eV": 0.033, "weight_kept_percent": 100, "on_the_dopant_percent": 0.5}, "valence_edge": {"shift_eV": 0.046, "weight_kept_percent": 96, "on_the_dopant_percent": 1.8}, "next_valleys": [{"band": "conduction", "at": "0.21 of the way from Γ to Z", "from_the_edge_when_undoped_eV": 0.134, "change_eV": -0.005}, {"band": "conduction", "at": "R", "from_the_edge_when_undoped_eV": 0.267, "change_eV": -0.007}], "free_holes": {"with_the_dopant": {"fermi_level_below_the_valence_edge_eV": 0.142, "fermi_level_below_the_conduction_edge_eV": 2.048, "optical_mass_in_electron_masses": 0.595, "unscreened_plasma_energy_eV": 0.888}, "undoped_in_a_uniform_background": {"gap_change_eV": 0.014, "fermi_level_below_the_valence_edge_eV": 0.151, "optical_mass_in_electron_masses": 0.585, "unscreened_plasma_energy_eV": 0.896}, "undoped_with_rigid_bands": {"fermi_level_below_the_valence_edge_eV": 0.151, "optical_mass_in_electron_masses": 0.583, "optical_mass_by_axis": {"across c": 0.535, "along c": 0.712}, "unscreened_plasma_energy_eV": 0.897, "states_at_the_fermi_level_per_eV_cm3": 4.2e+21}, "rigid_bands'_change_with_spin_orbit_coupling": {"fermi_level's_depth_eV": 0.024, "optical_mass_percent": 3}}, "band_at_the_fermi_surface": {"slope_over_the_undoped_band's": 0.98, "at_each_pair_of_k_points": [0.94, 0.99, 0.99, 0.99], "with_only_the_seven_nearest_put_down_to_the_array": 0.98, "with_the_array's_own_slowing": 0.89, "weight_kept_percent": 88, "on_the_dopant_percent": 2.5, "mostly_in_its_shell": "d", "on_the_replaced_atom_when_undoped_percent": 0.5}, "scattering_potential_for_holes_eV_ang3": 120.0}, "TASK, a meta-GGA made for band gaps": {"k_mesh": "3×3×3, through Γ", "spin": "It was run without spin.", "outcome": "Each dopant gives 1 free hole to the host's valence band, or 3.4×10²⁰ cm⁻³.", "undoped_gap_eV": 2.321, "gap_change_eV": -0.015, "conduction_edge": {"shift_eV": 0.038, "weight_kept_percent": 99, "on_the_dopant_percent": 0.5}, "valence_edge": {"shift_eV": 0.053, "weight_kept_percent": 95, "on_the_dopant_percent": 1.9}, "next_valleys": [{"band": "conduction", "at": "0.21 of the way from Γ to Z", "from_the_edge_when_undoped_eV": 0.366, "change_eV": -0.01}, {"band": "conduction", "at": "R", "from_the_edge_when_undoped_eV": 0.37, "change_eV": -0.01}], "free_holes": {"with_the_dopant": {"fermi_level_below_the_valence_edge_eV": 0.145, "fermi_level_below_the_conduction_edge_eV": 2.451, "optical_mass_in_electron_masses": 0.589, "unscreened_plasma_energy_eV": 0.892}, "undoped_in_a_uniform_background": {"gap_change_eV": 0.01, "fermi_level_below_the_valence_edge_eV": 0.155, "optical_mass_in_electron_masses": 0.576, "unscreened_plasma_energy_eV": 0.902}, "undoped_with_rigid_bands": {"fermi_level_below_the_valence_edge_eV": 0.155, "optical_mass_in_electron_masses": 0.575, "optical_mass_by_axis": {"across c": 0.534, "along c": 0.677}, "unscreened_plasma_energy_eV": 0.903, "states_at_the_fermi_level_per_eV_cm3": 4.1e+21}}, "band_at_the_fermi_surface": {"slope_over_the_undoped_band's": 0.98, "at_each_pair_of_k_points": [0.94, 0.98, 0.98, 0.98], "with_only_the_seven_nearest_put_down_to_the_array": 0.97, "with_the_array's_own_slowing": 0.87, "weight_kept_percent": 87, "on_the_dopant_percent": 2.7, "mostly_in_its_shell": "d", "on_the_replaced_atom_when_undoped_percent": 0.5}, "scattering_potential_for_holes_eV_ang3": 130.0, "notes": ["This method puts another state lowest at the conduction edge's k-point than the others do, so its edge and its change of gap are that state's."]}, "LAK, a meta-GGA made for gaps and bonding": {"k_mesh": "3×3×3, through Γ", "spin": "It was run without spin.", "outcome": "Each dopant gives 1 free hole to the host's valence band, or 3.4×10²⁰ cm⁻³.", "undoped_gap_eV": 2.325, "gap_change_eV": -0.019, "conduction_edge": {"shift_eV": 0.033, "weight_kept_percent": 100, "on_the_dopant_percent": 0.5}, "valence_edge": {"shift_eV": 0.052, "weight_kept_percent": 95, "on_the_dopant_percent": 2.1}, "next_valleys": [{"band": "conduction", "at": "0.21 of the way from Γ to Z", "from_the_edge_when_undoped_eV": 0.137, "change_eV": -0.006}, {"band": "conduction", "at": "R", "from_the_edge_when_undoped_eV": 0.323, "change_eV": -0.009}], "free_holes": {"with_the_dopant": {"fermi_level_below_the_valence_edge_eV": 0.131, "fermi_level_below_the_conduction_edge_eV": 2.438, "optical_mass_in_electron_masses": 0.647, "unscreened_plasma_energy_eV": 0.852}, "undoped_in_a_uniform_background": {"gap_change_eV": 0.013, "fermi_level_below_the_valence_edge_eV": 0.141, "optical_mass_in_electron_masses": 0.631, "unscreened_plasma_energy_eV": 0.862}, "undoped_with_rigid_bands": {"fermi_level_below_the_valence_edge_eV": 0.142, "optical_mass_in_electron_masses": 0.63, "optical_mass_by_axis": {"across c": 0.585, "along c": 0.746}, "unscreened_plasma_energy_eV": 0.863, "states_at_the_fermi_level_per_eV_cm3": 4.5e+21}}, "band_at_the_fermi_surface": {"slope_over_the_undoped_band's": 0.97, "at_each_pair_of_k_points": [0.93, 0.98, 0.98, 0.98], "with_only_the_seven_nearest_put_down_to_the_array": 0.97, "with_the_array's_own_slowing": 0.85, "weight_kept_percent": 85, "on_the_dopant_percent": 3.0, "mostly_in_its_shell": "d", "on_the_replaced_atom_when_undoped_percent": 0.5}, "scattering_potential_for_holes_eV_ang3": 130.0}, "no_result": {"HSE06": "It wasn't run in this cell."}, "agreement": "The methods agree on the number of free carriers. At the undoped lattice the gap narrows in r²SCAN, TASK and LAK. Against the rigid bands', the optical mass changes by no more than 8% in r²SCAN, TASK and LAK."}, "run_times": ["PBEsol relaxation of a doped cell in VASP, 6 runs (64 atoms): 180 to 469 s each on 8 vCPUs (AMD EPYC, Intel Xeon).", "r²SCAN relaxation of a doped cell in VASP, 3 runs (64 to 128 atoms): 1,532 to 4,482 s each on 32 vCPUs (AMD EPYC, Intel Xeon).", "r²SCAN bands of the doped cell in VASP (128 atoms): 3,926 s on 32 vCPUs (Intel Xeon).", "r²SCAN bands of the undoped cell in VASP (128 atoms): 4,119 s on 32 vCPUs (AMD EPYC).", "r²SCAN bands of the undoped cell with carriers in a uniform background in VASP (128 atoms): 3,550 s on 32 vCPUs (AMD EPYC).", "TASK bands of the doped cell in VASP (128 atoms): 4,312 s on 32 vCPUs (AMD EPYC).", "TASK bands of the undoped cell in VASP (128 atoms): 4,446 s on 32 vCPUs (Intel Xeon).", "TASK bands of the undoped cell with carriers in a uniform background in VASP (128 atoms): 3,692 s on 32 vCPUs (Intel Xeon).", "LAK bands of the doped cell in VASP (128 atoms): 3,260 s on 32 vCPUs (AMD EPYC).", "LAK bands of the undoped cell in VASP (128 atoms): 3,934 s on 32 vCPUs (Intel Xeon).", "LAK bands of the undoped cell with carriers in a uniform background in VASP (128 atoms): 3,811 s on 32 vCPUs (AMD EPYC).", "r²SCAN stress of the doped cell in VASP (128 atoms): 6,030 s on 32 vCPUs (AMD EPYC).", "r²SCAN stress of the undoped cell in VASP (128 atoms): 3,994 s on 32 vCPUs (AMD EPYC)."]}